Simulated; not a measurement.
{"formula": "CsCu2NbTe4", "space_group": "Pna2_1", "property": "effective masses", "method": {"name": "r²SCAN+rVV10 without spin–orbit coupling or phonons, as the bare bands' conductivity masses, averaged over each edge's carriers at 300 K", "program": "The DFT code and BoltzTraP2 26.3.1", "known_error": "In our tests against HSE06 with spin–orbit coupling, r²SCAN's mean masses were 8% off for the electrons of 12 semiconductors and 13% off for the holes of nine, which were mostly too light."}, "notes": ["A carrier's mass is the harmonic mean over directions.", "The distance to the next band is the least at one k-point, among the states within 0.1 eV of the edge.", "Spin–orbit coupling on its heavy atoms can change the masses markedly.", "Spin–orbit coupling splits a degenerate valence top, and can make the holes' density-of-states mass lighter.", "Coordinates of k are in the reciprocal axes of the conventional cell.", "The remaining notes are on the crystal's structure and ground state.", "r²SCAN+rVV10 puts Cu's and Ag's filled d levels too high, so such a compound's gap is typically 0.6 to 1.1 eV too narrow, and can close."], "structure": {"cell": {"a": 8.206, "b": 20.646, "c": 5.987}, "sites": [["Cs", "4a", 0.2026, 0.0617, 0], ["Cu", "4a", 0.0391, 0.7528, 0.2455], ["Cu", "4a", 0.2049, 0.3526, 0.2534], ["Nb", "4a", 0.2039, 0.3532, 0.7534], ["Te", "4a", 0.0344, 0.8562, -0.0015], ["Te", "4a", 0.0553, 0.6505, -0.0026], ["Te", "4a", 0.1915, 0.4561, 0.0084], ["Te", "4a", 0.2107, 0.2487, 0.0112]], "relaxed_in": "r²SCAN+rVV10", "starting_structure": "a calculated one from the Materials Project"}, "values": {"electron_mass_mₑ": 2.2, "electron_masses_by_direction_mₑ": {"along c": 1.0, "along b": 5.2, "along a": 5.4}, "electron_density_of_states_mass_mₑ": 3.3, "effective_density_of_conduction_states_at_300_K_per_cm3": 1.5e+20, "conduction_bottom_at": "near k = (0.33, 0, 0)", "distance_to_the_next_conduction_band_eV": 0.0, "hole_mass_mₑ": 0.87, "hole_masses_by_direction_mₑ": {"along a": 0.59, "along c": 0.83, "along b": 1.9}, "hole_density_of_states_mass_mₑ": 1.4, "effective_density_of_valence_states_at_300_K_per_cm3": 3.9e+19, "valence_top_at": "zone-boundary point k = (0, 0.5, 0.5)", "distance_to_the_next_valence_band_eV": 0.0}, "ground_state": {"method": "r²SCAN+rVV10", "program": "dft", "energy_above_hull_meV_per_atom": 0, "magnetic_order": "none"}, "notes_on_the_results": {"notes": ["Two bands meet at the valence top, to within 5 meV."]}, "run_times": {"this_property": ["r²SCAN+rVV10 single point with band energies, 7 runs (32 atoms, 12 k-points): from 41 s (bands at 1 k-point) to 14 min (bands at 320 k-points) on 16 vCPUs (Intel Xeon), summing to 41 min.", "BoltzTraP2, band interpolation and Boltzmann transport (32 atoms, 18 bands, 379 irreducible k-points): 6 s on 4 vCPUs (Intel Xeon).", "Together these used 11 vCPU-hours."]}}